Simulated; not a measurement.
{"formula": "CsAgH2Cl4", "space_group": "I222", "property": "spin–orbit splittings at the band edges", "method": {"name": "r²SCAN with spin–orbit coupling", "program": "dft", "known_error": "In our tests on 11 semiconductors with no atom heavier than tellurium, r²SCAN's split-off energies were typically 5% under the measured ones (in Carrier and Wei, arXiv:cond-mat/0403409), while its gaps are usually too narrow, and its spin splittings have had only one test against measurement (Sakano et al., arXiv:1205.3005)."}, "notes": ["The bands, and so the gap, were made self-consistent with spin–orbit coupling, with no atom moved.", "Coordinates of k are in the reciprocal axes of the conventional cell.", "The remaining notes are on the crystal's structure and ground state.", "r²SCAN+rVV10 puts Cu's and Ag's filled d levels too high, so such a compound's gap is typically 1 to 2 eV too narrow, and can close."], "structure": {"cell": {"a": 5.821, "b": 7.895, "c": 8.773}, "sites": [["Cs", "2a", 0, 0, 0], ["Ag", "2c", 0, 0, 0.5], ["H", "4j", 0, 0.5, 0.1748], ["Cl", "8k", 0.1962, 0.3661, 0.8189]], "relaxed_in": "r²SCAN+rVV10", "starting_structure": "a calculated one from the Alexandria database"}, "values": {"r²SCAN_gap_without_the_coupling_eV": 3.87, "r²SCAN_gap_with_the_coupling_eV": 3.83, "valence_top_at": "near k = (0.6, 0, 0)", "conduction_bottom_at": "Γ", "valence_spin_splitting_meV": 23, "conduction_spin_splitting_meV": 0, "conduction_spin_splitting_coefficient_α_eV_Å": "under 0.05"}, "ground_state": {"method": "r²SCAN+rVV10", "program": "dft", "energy_above_hull_meV_per_atom": 46, "magnetic_order": "none"}, "notes_on_the_results": {"notes": ["Without the coupling, neither edge is a threefold level that lies clear of the other bands, so no split-off energy is given.", "Spins at the valence edge: the band's two branches lie 23 meV apart, with their spins along [1 0 0]. The edge is a valley away from the k-points at which time reversal makes them meet, so it has no linear coefficient.", "Spins at the conduction edge: the band's two branches lie within 1 meV of each other. Near Γ they have no splitting that is linear in k, or one with a coefficient under 0.05 eV Å."]}, "run_times": {"this_property": ["r²SCAN single point, 2 runs (8 atoms): 10 s (45 k-points) and 18 s (256 k-points) on 4 vCPUs (Intel Xeon).", "r²SCAN single point with band energies, 3 runs (8 atoms, 45 k-points): from 9 s (bands at 17 k-points) to 17 s (bands at 71 k-points) on 4 vCPUs (Intel Xeon), summing to 36 s.", "r²SCAN+SOC single point with band energies (8 atoms, 45 k-points, with a search for the band edges over many further k-points): 19 s on 16 vCPUs (Intel Xeon).", "Together these used 9.3 vCPU-minutes."]}}